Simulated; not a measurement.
{"formula": "AgBrCl2", "space_group": "R-3m", "property": "effective masses", "method": {"name": "r²SCAN+rVV10 without spin–orbit coupling or phonons, as the bare bands' conductivity masses, averaged over each edge's carriers at 300 K", "program": "The DFT code and BoltzTraP2 26.3.1"}, "notes": ["A carrier's mass is the harmonic mean over directions.", "The distance to the next band is the least at one k-point, among the states within 0.1 eV of the edge.", "Spin–orbit coupling splits a degenerate valence top, and can make the holes' density-of-states mass lighter.", "Coordinates of k are in the reciprocal axes of the conventional cell."], "caution": "Some of these results are doubtful; see the notes after them.", "values": {"electron_mass_mₑ": 0.44, "electron_masses_by_direction_mₑ": {"in the ab plane": 1.0, "along c": 0.21}, "electron_density_of_states_mass_mₑ": 0.58, "effective_density_of_conduction_states_at_300_K_per_cm3": 1.1e+19, "conduction_bottom_at": "zone-boundary point k = (0, 0, 1.5)", "distance_to_the_next_conduction_band_eV": 3.66, "hole_mass_mₑ": 1.3, "hole_masses_by_direction_mₑ": {"in the ab plane": 1.5, "along c": 0.98}, "hole_density_of_states_mass_mₑ": 2.6, "effective_density_of_valence_states_at_300_K_per_cm3": 1.1e+20, "valence_top_at": "zone-boundary point k = (0, 0, 1.5)", "distance_to_the_next_valence_band_eV": 0.0}, "structure": {"cell": {"a": 3.995, "c": 23.058}, "sites": [["Ag", "3a", 0, 0, 0], ["Br", "3b", 0, 0, 0.5], ["Cl", "6c", 0, 0, 0.3951]], "relaxed_in": "r²SCAN+rVV10", "starting_structure": "a calculated one from the Open Quantum Materials Database"}, "ground_state": {"method": "r²SCAN+rVV10", "program": "dft", "energy_above_hull_meV_per_atom": 60, "magnetic_order": "none"}, "notes_on_the_results": {"notes": ["Two bands meet at the valence top, to within 5 meV.", "The gap of these bands, 0.74 eV, is well under HSE06's with spin–orbit coupling, 1.63, so a light band's mass is probably too light.", "The remaining notes are on the crystal's structure and ground state.", "At its size, the gap in r²SCAN+rVV10 is typically 20 to 40% too narrow, by our tests, and can be under half the real one."], "on_the_method": {"known_error": "These bands' gap is far from HSE06's, which our tests don't cover, and a light band's mass can then be off by a factor of two or more."}}, "run_times": {"this_property": ["r²SCAN+rVV10 single point with band energies, 6 runs (4 atoms, 256 k-points): from 15 s (bands at 320 k-points) to 25 s (bands at 273 k-points) on 4 vCPUs (Intel Xeon), summing to 2.0 min.", "BoltzTraP2, band interpolation and Boltzmann transport (4 atoms, 3 bands, 670 irreducible k-points): 33 s on 4 vCPUs (AMD EPYC).", "Together these used 10 vCPU-minutes."]}}